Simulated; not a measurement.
{"formula": "AlAs", "space_group": "P6_3mc", "property": "point defect", "of": {"defect": "As vacancy"}, "method": {"name": "DD-RSH-CAM supercell at one k-point, with the atoms held where r²SCAN left them after a search in PBEsol, and corrected for its size", "program": "VASP 6.6.1, with our DFT code for the band gap and the permittivities, and pydefect 0.10.1 for the correction", "known_error": "Seven anion vacancies' levels were 0.2 eV from measured ones on average."}, "notes": ["Charges from +3 to −3 were calculated, in a supercell of 48 atoms whose images lie 10.4 Å apart. There, at one mean-value k-point, away from Γ, VASP relaxed 20 defect structures with PBEsol, and then, with r²SCAN, the best at each charge that the defect held. A relaxation stops, often at its first step in the second functional, once it is predicted to gain under 4 meV more in the first or 8 meV in the second, and that gain is counted. One that runs out of steps may have up to 50 meV left. The size correction (after Kumagai and Oba) uses a static permittivity of 10.0 to 10.7 by axis.", "Only the nearest neighbours are listed, so longer bonds may be left out.", "The remaining notes are on the crystal's structure and ground state.", "The gap in r²SCAN is typically 20 to 30% too narrow, by our tests."], "values": {"host_band_gap_eV": 2.54, "stable_charges": [3, 1, -1, -3], "further_charges_may_be_stable": true, "transition_levels": [{"charges": "+3/+1", "above_valence_band_eV": 0.39, "below_conduction_band_eV": 2.15}, {"charges": "+1/-1", "above_valence_band_eV": 1.43, "below_conduction_band_eV": 1.11}, {"charges": "-1/-3", "above_valence_band_eV": 2.12, "below_conduction_band_eV": 0.42}]}, "structure": {"cell": {"a": 4.007, "c": 6.586}, "sites": [["Al", "2b", "1/3", "2/3", 0], ["As", "2b", "1/3", "2/3", 0.3744]], "relaxed_in": "r²SCAN", "starting_structure": "a calculated one from the Alexandria database"}, "ground_state": {"method": "r²SCAN", "program": "our DFT code", "energy_above_hull_meV_per_atom": 6, "magnetic_order": "none"}, "notes_on_the_results": {"notes": ["VASP then ran DD-RSH-CAM on seven of the defect's structures and on the perfect cell, with the atoms held. Those are the states that were stable in r²SCAN or might become so, and the hybrid hasn't tested any other charge. The valence-band top is the perfect cell's highest level, moved by r²SCAN's step from its k-point to the true top, and the gap of 2.5 eV is DD-RSH-CAM's by our DFT code. DD-RSH-CAM's share of exact exchange falls from 100% at short range to 12% at long range, which is the inverse of the crystal's electronic permittivity, and is half way between at 0.4 Å.", "As the Fermi level rises through the gap, the defect's charge goes from +3 to +1, then −1, then −3. (+3/+1) lies 0.39 eV above the valence-band top and 2.15 eV below the conduction-band bottom. It takes more than one electron at once (negative U), and there the charge +2 lies 0.11 eV higher. (+1/−1) lies 1.43 eV above the valence-band top and 1.11 eV below the conduction-band bottom. It takes more than one electron at once, but there the charge 0 lies 0.03 eV higher, so near that a negative U isn't shown. (−1/−3) lies 2.12 eV above the valence-band top and 0.42 eV below the conduction-band bottom. It takes more than one electron at once, but there the charge −2 lies 0.05 eV higher, so near that a negative U isn't shown.", "Counting from the valence-band top, the study from r²SCAN's energies, in HSE06's gap of 2.4 eV, has (+3/+1) at 0.18 eV; (+1/0) at 1.25 eV; (0/−1) at 1.32 eV; (−1/−2) at 1.97 eV; (−2/−3) at 2.01 eV. That puts (+3/+1) 2.21 eV, (+1/0) 1.14 eV, (0/−1) 1.07 eV, (−1/−2) 0.42 eV and (−2/−3) 0.38 eV below HSE06's conduction-band bottom.", "At a charge of +3, its 4 nearest Al (at first 2.46 Å away) move about 0.6 Å outwards. At a charge of +1, its 4 nearest Al (at first 2.46 Å away) move by up to 0.3 Å outwards and 0.2 Å inwards. At a charge of −1, its 4 nearest Al (at first 2.46 Å away) move about 0.35 Å inwards. At a charge of −3, one Al atom nearby moves 1.5 Å towards the site, and then has 3 Al at 2.64 Å and 3 As at 2.91 to 3.18 Å.", "The remaining notes are on the crystal's structure and ground state.", "The crystal lies 6 meV per atom above another structure of this formula, a measured one (COD 1540257) in space group F-43m."]}, "run_times": {"this_property": ["Our DFT code, r²SCAN DFPT permittivity and Born charges with their ground state (4 atoms, 196 k-points, 600-point k-mesh for the density and further k-points of its own for the field's response): 40 s on 4 vCPUs (AMD EPYC).", "Our DFT code, RPA@r²SCAN dielectric matrix at one q-point with its ground state (4 atoms, 2×2×2 k-mesh, 822 empty bands, 150 eV screening cutoff): 12 s on 4 vCPUs (Intel Xeon).", "Our DFT code, DD-RSH-CAM single point (4 atoms, 144 k-points): 12 s on 16 vCPUs (Intel Xeon).", "Our DFT code, DD-RSH-CAM's screened stand-in single point with band energies (4 atoms, 144 k-points, bands at 1 k-point): 15 s on 16 vCPUs (Intel Xeon).", "Our DFT code, r²SCAN single point (4 atoms, 144 k-points): 5 s on 4 vCPUs (Intel Xeon).", "Our DFT code, HSE06 single point with band energies (4 atoms, 144 k-points, bands at 1 k-point): 11 s on 16 vCPUs (Intel Xeon).", "Our DFT code, r²SCAN single point with band energies (4 atoms, 245 k-points, bands at 4 k-points): 6 s on 4 vCPUs (Intel Xeon).", "Our DFT code, r²SCAN DFPT Γ-point phonons, permittivity and Born charges with their ground state (4 atoms, 196 k-points, 600-point k-mesh for the density and further k-points of its own for the field's response): 38 s on 4 vCPUs (AMD EPYC).", "pydefect, finite-size charge corrections, 29 runs: 2 to 4 s each on 4 vCPUs, summing to 69 s.", "Its runs, timed or not, include those on the perfect crystal, and the semilocal search for the defect's structures."]}}